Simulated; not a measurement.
{"formula": "AgInO2", "space_group": "R-3m", "property": "surface energy and band edges", "of": {"face": "(0 1 -1 5)", "termination": "half a plane of Ag, with O at 1.02 Å beneath it as cut"}, "method": {"name": "r²SCAN on a slab, with HSE06 for the band edges that are marked so", "program": "dft", "known_error": "In our tests on ten faces, ionisation energies were on average 0.4 eV off in HSE06 and 0.8 in r²SCAN, and up to 1.1 and 1.7 too low (MgO), and seven faces' affinities 0.3 and 0.4 eV off on average, and up to 0.9 and 1.2; the surface energy is untested."}, "notes": ["The cut leaves half of one plane on each side, and a face that ends in a whole plane can have very different values.", "The cut breaks 7.7 In–O (2.18 Å) and 3.9 Ag–O (2.08 Å) bonds per nm², for the two new faces together.", "The slab is bare and stoichiometric. A learned potential (PET-OMat) chose its cut and starting positions, from which r²SCAN relaxed it, with its middle held. A reconstruction may have been missed.", "The remaining notes are on the crystal's structure and ground state.", "r²SCAN puts Cu's and Ag's filled d levels too high, so such a compound's gap is typically 0.8 to 1.5 eV too narrow, and can close."], "values": {"surface_energy_J_per_m2": 1.01, "ionisation_energy_eV": 5.19, "electron_affinity_eV": 4.46, "ionisation_energy_hse06_eV": 5.74, "electron_affinity_hse06_eV": 4.12, "gap_at_face_eV": 0.73, "tensile_surface_stress_averaged_over_directions_N_per_m": 0.9, "outer_atoms_move_out_from_slab_middle_A": {"Ag": -0.75}}, "structure": {"cell": {"a": 3.284, "c": 18.951}, "sites": [["Ag", "3a", 0, 0, 0], ["In", "3b", 0, 0, 0.5], ["O", "6c", 0, 0, 0.11]], "relaxed_in": "r²SCAN", "starting_structure": "a measured one from the Crystallography Open Database", "slab": {"atoms": 80, "thickness_A": 22.7, "surface_cell": {"a": 6.57, "b": 8.07, "gamma": 78.3}}}, "ground_state": {"method": "r²SCAN", "program": "dft", "energy_above_hull_meV_per_atom": 0, "magnetic_order": "none"}, "run_times": {"this_property": ["The learned potential PET-OMat, screening and relaxations of candidate slabs, 3 runs (at most 128 atoms): from 43 s (1 face) to 4.1 min (12 faces) on 16 vCPUs (AMD EPYC), summing to 5.8 min.", "r²SCAN relaxation in a fixed cell, 6 runs (cell with vacuum): from 24 s (24 atoms, 28 k-points, 4 steps) to 3.5 min (80 atoms, 12 k-points, 3 steps) on 16 vCPUs, summing to 9.5 min.", "r²SCAN single point, 7 runs (cell with vacuum): from 11 s (24 atoms, 45 k-points) to 3.2 min (80 atoms, 20 k-points) on 16 vCPUs, summing to 5.8 min.", "r²SCAN single point, 5 runs: from 11 s (4 atoms, 525 k-points) to 39 s (28 atoms, 9 k-points, cell with vacuum) on 4 vCPUs, summing to 2.0 min.", "r²SCAN single point with band energies, 3 runs (cell with vacuum): from 23 s (32 atoms, 45 k-points, bands at 28 k-points) to 3.5 min (80 atoms, 20 k-points, bands at 20 k-points) on 16 vCPUs (AMD EPYC), summing to 4.8 min.", "r²SCAN single point with band energies, 2 runs (4 atoms, bands at 1 k-point): 3 s (256 k-points) and 4 s (432 k-points) on 4 vCPUs (Intel Xeon).", "HSE06 single point with band energies (4 atoms, 256 k-points, bands at 3 k-points): 38 s on 16 vCPUs (AMD EPYC).", "HSE06 single point, 3 runs (cell with vacuum): from 4.5 min (24 atoms, 15 k-points) to 72 min (56 atoms, 6 k-points) on 16 vCPUs, summing to 83 min.", "Together these used 29 vCPU-hours.", "These runs were for 3 cuts of its faces together."]}}